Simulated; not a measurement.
{"material": "amorphous Si₈₉Al₁₁ oxynitride with 56% N", "nominal_atomic_percent": {"Al": 4.37, "N": 33.77, "O": 26.54, "Si": 35.32}, "how_its_cells_were_made": "The learned potential PET-MAD-S 1.6 cooled 6 melts of about 102 atoms (starting temperature 3600 to 4200 K) at 79 to 91 K/ps, with its pressure corrected to DFT's, to 45% of their starting temperature, and then to 300 K in a few ps. VASP, in r²SCAN+rVV10 without spin, then relaxed each glass's atoms and volume at 0 K. Springs kept the hot anions from pairing. So fast a quench leaves more disorder than a real glass has, and the composition may really crystallise or unmix.", "cell": "Number 6 of 6. One cell's values scatter about the glass's.", "atoms_in_the_cell": {"Al": 4, "N": 34, "O": 27, "Si": 36}, "structure": {"method": "A learned potential's quench, last relaxed in r²SCAN+rVV10 by our DFT code.", "cubic_cell_side_angstrom": 10.47, "positions_angstrom": {"Al": [[7.27, 4.92, 6.53], [6.8, 6.7, 3.85], [2.0, 6.04, 1.6], [4.55, 8.61, 2.2]], "N": [[1.31, 4.37, 1.1], [9.85, 4.13, 4.28], [3.67, 5.16, 1.71], [4.61, 10.36, 1.65], [3.13, 8.67, 8.57], [4.59, 3.61, 4.28], [1.86, 0.09, 1.81], [10.04, 7.66, 4.51], [4.99, 1.38, 5.62], [2.21, 3.76, 8.4], [5.94, 7.94, 8.49], [3.78, 4.55, 6.68], [9.79, 8.58, 6.75], [9.66, 8.18, 9.68], [1.83, 7.18, 0.15], [1.01, 10.01, 4.54], [6.45, 4.73, 2.47], [2.94, 1.13, 8.83], [4.92, 3.15, 8.81], [1.17, 4.87, 5.81], [4.15, 6.0, 9.14], [4.36, 8.98, 6.02], [6.44, 5.98, 0.37], [8.79, 5.9, 6.33], [6.82, 3.11, 6.82], [6.25, 5.32, 5.05], [5.34, 10.41, 8.29], [2.27, 2.24, 5.81], [7.37, 7.95, 5.09], [0.29, 8.41, 2.03], [7.09, 0.15, 5.62], [8.21, 6.74, 2.62], [7.44, 2.67, 4.37], [8.51, 9.56, 3.1]], "O": [[3.35, 1.09, 3.7], [10.07, 4.28, 9.46], [9.41, 3.63, 7.01], [7.95, 2.83, 9.13], [6.73, 9.58, 0.16], [8.78, 4.23, 1.22], [1.16, 2.0, 0.15], [1.93, 7.87, 5.87], [5.6, 1.46, 10.31], [0.17, 1.98, 8.38], [8.04, 9.86, 8.32], [5.4, 7.11, 2.72], [6.63, 5.16, 8.28], [10.05, 1.63, 5.4], [1.05, 10.04, 9.66], [1.38, 6.04, 3.26], [4.28, 7.83, 0.6], [5.73, 9.55, 3.85], [3.87, 6.48, 4.82], [3.0, 8.57, 3.43], [9.52, 1.72, 2.89], [7.23, 1.04, 1.8], [10.0, 6.24, 0.77], [2.06, 3.53, 3.42], [3.44, 2.39, 1.44], [1.37, 10.41, 7.01], [9.66, 0.3, 0.84]], "Si": [[0.54, 8.64, 5.52], [7.76, 5.47, 1.55], [5.86, 6.37, 9.28], [7.38, 9.49, 4.37], [3.36, 0.9, 2.09], [5.23, 5.74, 1.68], [9.36, 7.97, 2.97], [9.22, 2.55, 4.24], [3.81, 4.45, 8.41], [8.85, 7.47, 5.73], [4.63, 1.4, 9.0], [6.04, 0.38, 0.93], [8.73, 0.51, 2.15], [2.21, 3.81, 6.63], [1.42, 9.38, 2.95], [4.61, 8.9, 7.75], [1.07, 0.94, 5.64], [1.04, 4.67, 4.04], [9.94, 4.73, 5.94], [5.36, 10.22, 5.35], [0.23, 7.66, 0.37], [9.34, 8.91, 8.33], [3.73, 2.19, 4.83], [6.63, 9.47, 9.02], [6.29, 3.88, 3.91], [6.56, 3.4, 8.44], [3.27, 7.43, 9.85], [4.53, 5.05, 5.26], [1.65, 2.31, 9.09], [9.47, 3.12, 8.54], [10.24, 4.65, 0.56], [0.77, 0.47, 0.54], [3.3, 7.96, 5.05], [2.67, 3.76, 1.87], [2.15, 10.11, 8.46], [6.68, 1.84, 5.72]]}}, "density": {"method": "The volume that VASP's r²SCAN+rVV10 gave after the learned potential's quench.", "known_error": "It was 4% from the measured density (root mean square) in 45 oxide glasses and dense films.", "g_per_cm3": 2.93}, "thermal_conductivity": {"method": "Calculated by the harmonic theory of Allen and Feldman, in r²SCAN+rVV10 without spin, by our plane-wave PAW DFT code. That relaxed the cell's atoms again at its volume, to 0.003 eV/Å, and found its force constants by perturbation theory, at 500 eV and Γ. They were interpolated to 4×4×4 wavevectors, with the long-ranged forces of the Born charges. A mode's diffusivity sums its couplings to the others by the heat flux, and we gave that sum's delta function a Gaussian's standard deviation of 1.7 meV, which is four spacings of the lower half of the modes. The modes have Bose–Einstein statistics, and the structure is frozen at every temperature. Anharmonicity, the long free paths of sound waves, any electrons' heat and a film's interfaces are left out.", "known_error": "It usually reads low, and it failed its check on films. For about 55 bulk oxide glasses at room temperature, it gave a median 0.8 of the measured value, and 0.65 to 1.1 for eight in ten. About a quarter of those were measured as diffusivities, which we multiplied by our own heat capacities. For 19 oxide and nitride films the median was 0.8 too, but that range was 0.5 to 1.6, and it predicted the changes between one laboratory's films no better than assuming none. In–Zn and In–Ga–Zn oxides read 0.45 to 0.75, and no oxide of Hf or Zr could be checked. Other temperatures are nearly unchecked, and the cold values can be much lower still, as Si₃N₄'s was at 100 K.", "cautions": ["Some of these results are doubtful; see the notes after them."], "at_300_k_w_per_m_k": 1.28, "along_x_y_and_z_at_300_k_w_per_m_k": [1.41, 1.24, 1.19], "by_temperature_w_per_m_k": {"100 K": 0.486, "150 K": 0.771, "200 K": 0.99, "250 K": 1.15, "300 K": 1.28, "400 K": 1.45, "500 K": 1.56, "600 K": 1.62}, "notes_on_the_results": {"cautions": ["In this cell, halving or doubling the Gaussian changes the value at 100 K by 11%."]}}, "dielectric_response": {"method": "Perturbation theory in r²SCAN+rVV10 by our DFT code, on a shifted 2×2×2 mesh, with the ions' part from the harmonic modes at Γ. One soft mode can dominate that part in a cell.", "known_error": "These weren't themselves checked against measurements. In 356 oxide cells both constants were a median 2% above those of a method in VASP, whose static constant erred by about 25% against measured oxides. That one was 1.6 to 1.8 times too high for five of nine films with much La or Zr, and only 0.4 to 0.6 of the four highest measured constants, those of Nb₂O₅, SrTa₂O₆, LaLuO₃ and a bismuth borate.", "electronic_dielectric_constant": 3.38, "static_dielectric_constant": 7.27, "mean_born_charges_e": {"Al": 2.78, "N": -2.26, "O": -1.93, "Si": 3.27}}, "run_times": ["r²SCAN+rVV10 relaxation, perturbation theory with a field and Allen–Feldman sums in our DFT code (101 atoms): 377 s on 16 vCPUs (AMD EPYC)."]}